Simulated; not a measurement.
{"property": "adsorption energy", "adsorbate": "NbCl5", "adsorbate_name": "niobium pentachloride", "adsorbate_formula": "Cl5Nb", "surface": "Ir(111), with a quarter layer of O in fcc hollows (2×2)", "series": ["Adsorption of the compounds MCl5 on Ir(111), with a quarter layer of O in fcc hollows (2×2), changing the central atom M"], "definition": "The energy of the slab with one adsorbate, less those of the relaxed clean slab and the free adsorbate, so that a negative one means binding. It has no zero-point, thermal or spin–orbit term.", "method": "Plane-wave PAW DFT, with a dipole correction and Gaussian smearing of 0.2 eV, extrapolated to none. r²SCAN+rVV10 relaxed the slabs at a cutoff of 570 eV with a shifted 2×2 mesh, and their energies are single points with a shifted 3×3 mesh. rev-vdW-DF2 and vdW-DF2 each relaxed the lowest structure and its references again, with no search of its own (so a looser form may be lower in it) and with the slab scaled to its own lattice, at 510 eV (570 for vdW-DF2). The free adsorbate is in a box, at Γ with 0.01 eV of smearing. The DFT code's cutoffs are the middle of a smooth edge, and its single points have its search for lower electronic states. The slab's runs have no spin, and that with the adsorbate was tested for a magnetic state.", "slab": "The slab was cut from the bulk crystal, with 4 atomic layers. The lowest 2 are held at the bulk's places. Its cell has 64 Ir and 4 O, and one adsorbate on one side, which is 0.98 per nm².", "search": "The learned potential PET-MAD with D3 and another learned potential proposed poses from 208 starts and 48 further moves. DFT took a few steps in 12 trials, and went on to relax 4. The search was for the whole molecule, and didn't look for its reactions, whose products may lie much lower. Starts were put in contact, so a barrier may lie between the gas and a structure here.", "known_errors": "This sort of face wasn't checked against measurements. On others r²SCAN+rVV10 mostly bound small adsorbates too strongly, with mean errors of 23% for atoms, radicals and CO on bare metals, 31% for other molecules there and 41% on bare conducting compounds. Against the RPA on its own structures, on Cu, Ru, Mo and TiN, r²SCAN+rVV10 bound molecules more strongly by 0.42 eV on average (44%, in 38 cases), and atoms and radicals by 0.45 eV (12%, in 17). rev-vdW-DF2 did so by 21% and 13%. In 70 random cases, two searches that were at least as thorough as this one differed by over 0.05 eV in five (by up to 1.2 eV, or about 50%), and in a sixth only one of them found a minimum with the molecule whole. So a lower structure is missed in a few per cent or more. In 25 cases, 1.3 to 2 times the area moved the energy by 0.02 eV on average (1%), and 0.19 at most. On ten metallic faces two more held layers moved CO's and O's energies by 0.06 eV on average (2%), and by 0.13 at most. ", "doubts": ["Some of these results are doubtful; see the notes after them."], "adsorption_energy_eV": {"r²SCAN+rVV10": -2.92, "rev-vdW-DF2": -2.55, "vdW-DF2": -2.0}, "agreement": "The 3 functionals agree on the sign. They span 0.92 eV, or 32% of r²SCAN+rVV10's value.", "lower_product_from_another_start": {"about": "So in r²SCAN+rVV10 the whole adsorbate is at best metastable. The barrier to this wasn't calculated and may be high, and other products may lie lower.", "binding": "It is split into Cl4Nb (bonded to the surface's Ir and O) and Cl (bonded to the surface's Ir). Within the adsorbate 1 Nb–Cl bond opened. Within the slab 2 Ir–O bonds opened.", "energy_from_the_same_zero_eV": {"r²SCAN+rVV10": -3.5, "rev-vdW-DF2": -2.98, "vdW-DF2": -1.77}}, "in_r²SCAN+rVV10": {"geometry": {"about": "A bond here is a distance within 0.4 Å of the sum of two covalent radii, or 0.3 Å with H.", "binding": "Its Nb is bonded to 1 O of the surface; 2 of its Cl are each bonded to 1 Ir of the surface. Within the slab 2 Ir–O bonds opened.", "bonds_to_the_surface": {"adsorbate Nb (which had bonds to 5 Cl) to surface O (which had bonds to 3 Ir)": {"ang": [1.8], "bond_index_ICOBI": [1.32]}, "adsorbate Cl (which had bonds to 1 Nb) to surface Ir": {"ang": [2.37], "bond_index_ICOBI": [0.4]}, "adsorbate Cl (which had bonds to 1 Nb) to surface Ir (which had 1 O among its neighbours)": {"ang": [2.38], "bond_index_ICOBI": [0.39]}}, "height_of_its_lowest_Cl_over_the_outermost_O_ang": 0.91, "its_most_changed_bonds_free_and_adsorbed_ang": {"Nb–Cl": [[2.272, 2.704], [2.324, 2.639], [2.273, 2.342], [2.324, 2.283]]}, "largest_move_in_the_slab_but_for_H_ang": {"O": 1.73}, "shortest_distance_to_its_periodic_images_ang": 7.12}, "parts_of_the_energy_eV": {"straining_the_slab": 2.0, "straining_the_adsorbate": 2.48, "joining_the_two_in_those_shapes": -7.4}, "rVV10's_term_within_the_whole_eV": -0.72, "bader_charges_e": {"net_on_the_adsorbate's_atoms": 0.03, "at_its_closest_bonds_before_and_after": {"adsorbate Nb (which had bonds to 5 Cl)": [2.41, 2.48], "surface O (which had bonds to 3 Ir)": [-0.83, -0.97], "surface Ir": [-0.06, 0.12], "adsorbate Cl (which had bonds to 1 Nb)": [-0.51, -0.46]}}, "dipole_of_the_free_adsorbate_debye": 0.01, "work_function_clean_and_covered_eV": [5.76, 6.42], "d_band_centre_of_the_clean_site_from_the_fermi_level_eV": {"Ir": -2.27}, "vibrations": {"about": "Harmonic and unscaled. The slab is fixed but for atoms bonded to the adsorbate (unless 6.5 or more times as heavy as their partner), so some modes are partly the slab's. The zero-point change is with all of it fixed. The adsorbed list has only modes with over 12% of their kinetic energy on the adsorbate, so it may lack the Nb–O stretching against the surface, in which mostly the slab's lighter atom moves. Modes against the surface are rough, and those under 100 cm⁻¹ aren't listed.", "free_per_cm": [433, 431, 396, 392, 320, 182, 182, 176, 147, 147], "adsorbed_per_cm": [410, 402, 393, 337, 300, 294, 282, 218, 192, 171, 150, 141, 139, 135, 134, 129, 121, 117, 107], "change_of_zero_point_energy_on_adsorption_eV": 0.03}, "other_relaxed_structures": [{"binding": "Its Nb is bonded to 1 O of the surface; 3 of its Cl are each bonded to 1 Ir of the surface.", "closest_bonds": ["adsorbate Nb (which had bonds to 5 Cl) to surface O (which had bonds to 3 Ir), 2.01 Å", "adsorbate Cl (which had bonds to 1 Nb) to surface Ir, 2.42 Å"], "energy_from_the_same_zero_eV": -2.47}], "structure": {"about": "In Å, from the slab's nearest atom, with z along the outward normal.", "cell_ang": [[10.844, 0.0, 0.0], [-5.422, 9.391, 0.0], [0.0, 0.0, 29.0]], "adsorbate": ["Nb -0.63 0.39 1.64", "Cl -2.12 1.32 3.18", "Cl -1.18 2.72 0.38", "Cl -0.56 -1.70 2.53", "Cl -2.92 -0.09 0.42", "Cl 1.26 1.36 2.48"], "nearest_atoms_of_the_slab": ["O 0.00 0.00 0.00", "Ir -2.76 -0.01 -1.93", "Ir -1.39 2.38 -1.96", "O -5.48 1.55 -0.72", "O -2.78 -3.13 -0.71", "Ir -0.03 4.68 -2.02", "Ir -2.78 4.68 -1.96", "Ir -4.18 -2.33 -1.94", "Ir -5.49 -0.07 -1.94", "Ir 1.35 2.37 -2.03", "Ir -4.10 2.39 -1.96", "Ir -1.36 -2.37 -1.96", "Ir -0.03 -0.01 -1.97"]}}, "as_the_other_functionals_relaxed_it": {"rev-vdW-DF2": {"lattice_longer_by_percent": 0.6, "bond_from_its_Nb_to_O_ang": 1.82}, "vdW-DF2": {"lattice_longer_by_percent": 4.0, "bond_from_its_Nb_to_O_ang": 1.83}}, "orbital_levels_from_the_vacuum_eV": {"about": "An empty level within 1.2 eV of the vacuum is left out.", "r²SCAN+rVV10": {"free_adsorbate": {"highest_filled": -8.13, "lowest_empty": -4.95}}}, "notes_on_the_results": {"doubts": ["It counts as whole, but has 1 Nb–Cl bond stretched by over 18%, and so has gone part of the way to a reaction."]}, "runs_below": "They are those on the slab with its adsorbate, and any that ran out of memory. The references' had like inputs, and are left out with their warnings. The first steps were stopped after six on purpose, which the DFT code can call a failure.", "run_times": ["relaxations with a learned potential, and not DFT (74 atoms): 20 s on one shared H100.", "search for poses with the learned potential PET-MAD-S 1.6.0 and D3 (74 atoms): 1,054 s on 16 vCPUs (AMD EPYC).", "r²SCAN+rVV10 first steps from several poses in the DFT code, 4 runs (74 atoms): 568 to 1,878 s each on 8 vCPUs (Intel Xeon).", "r²SCAN+rVV10 relaxation, 2 runs (74 atoms): 294 to 301 s each on 8 vCPUs (AMD EPYC).", "r²SCAN+rVV10 forces at displaced structures, for vibrations, in the DFT code (74 atoms): 7,623 s on 8 vCPUs (Intel Xeon).", "r²SCAN+rVV10 single point (74 atoms): 1,779 s on 16 vCPUs (AMD EPYC).", "r²SCAN+rVV10 single point, 2 runs (74 atoms): 792 to 1,276 s each on 8 vCPUs (Intel Xeon).", "rev-vdW-DF2 relaxation, 2 runs (74 atoms): 115 to 344 s each on 8 vCPUs (AMD EPYC, Intel Xeon).", "rev-vdW-DF2 single point, 2 runs (74 atoms): 131 to 158 s each on 8 vCPUs (AMD EPYC, Intel Xeon).", "vdW-DF2 relaxation, 2 runs (74 atoms): 531 to 612 s each on 8 vCPUs (Intel Xeon).", "vdW-DF2 single point, 2 runs (74 atoms): 81 to 126 s each on 16 vCPUs (Intel Xeon)."]}